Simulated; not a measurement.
{"formula": "CeHf2MoO8", "space_group": "Cmmm", "property": "relaxed structure and formation energy", "method": {"name": "r²SCAN+U (U = 1 eV on Ce and 2.7 eV on Mo)", "program": "dft", "known_error": "On oxides and halides of Ce and uranium in our tests, it missed measured formation enthalpies by 0.04 eV per atom on average."}, "notes": ["A learned potential took the relaxation's first steps, and DFT finished it. No distortion of lower symmetry was looked for, except any that an order of spins or orbitals brings, so the crystal may be unstable against one.", "The values with spin–orbit coupling rest on a further run, with no atom moved and the spins started along c. All the others leave it out.", "The hull is built from a list of measured and predicted phases of these elements, in the same method. Most of those were relaxed by a learned potential and then loosely by DFT, which in a few left the potential's cell as it was.", "The energies of the metals with a U, and of O₂, F₂ and Cl₂, each have a shift that is fitted to measured formation enthalpies.", "A label such as O1 counts that element's sites, in the structure's order.", "The formation energy is relative to Ce's fitted energy, hcp Hf, Mo's fitted energy and O₂'s fitted energy.", "Our list of phases has no other structure of this formula, so none was compared.", "Its gap is called direct or indirect in the zone of the magnetic cell, which is twice as large as the crystal's primitive cell and folds its bands.", "The formation energy isn't corrected for spin–orbit coupling.", "The gap in r²SCAN+U may be too narrow, but a U on Mo or W can also open a gap in a crystal that is really a metal.", "r²SCAN+U can choose the wrong magnetic order, or give one to a crystal that really has none."], "caution": "Some of these results are doubtful; see the notes after them.", "structure": {"cell": {"a": 6.911, "b": 6.924, "c": 6.557}, "sites": [["Ce", "2a", 0, 0, 0], ["Hf", "4l", 0, 0.5, 0.2564], ["Mo", "2d", 0, 0, 0.5], ["O", "4i", 0, 0.3188, 0], ["O", "4j", 0, 0.2975, 0.5], ["O", "8o", 0.2014, 0, 0.272]], "relaxed_in": "r²SCAN+U (U = 1 eV on Ce and 2.7 eV on Mo)", "before_relaxation": {"source": "a calculated one from the Alexandria database", "space_group": "Cmmm", "cell": {"a": 6.976, "b": 6.985, "c": 6.591}, "sites": [["Ce", "2a", 0, 0, 0], ["Hf", "4l", 0, 0.5, 0.2556], ["Mo", "2d", 0, 0, 0.5], ["O", "4i", 0, 0.319, 0], ["O", "4j", 0, 0.301, 0.5], ["O", "8o", 0.2017, 0, 0.269]]}}, "values": {"formation_energy_eV_per_atom": -3.291, "energy_above_hull_meV_per_atom": 114, "band_gap_eV": 1.24, "gap_is_direct": false, "least_direct_gap_eV": 1.25, "density_g_per_cm3": 7.63, "volume_Å3_per_atom": 13.07, "magnetic_order": "antiferromagnetic", "kind_of_order_is_decided_in_this_method": true, "net_moment_μB_per_formula_unit": 0.0, "band_gap_with_spin_orbit_eV": 1.18, "dimensions_of_bonding": 3, "is_polar": false, "nearest_neighbours_Å": {"Mo–O": 2.04, "Hf–O": 2.07, "Ce–O": 2.21}, "neighbours": {"Ce": "6 O (2 at 2.21 and 4 at 2.26 Å) [CeO₆ octahedron, angles 76 to 104°]", "Hf": "6 O (2 at 2.07, 2 at 2.10 and 2 at 2.13 Å) [HfO₆ octahedron, angles 73 to 102°]", "Mo": "6 O (4 at 2.04 and 2 at 2.06 Å) [MoO₆ octahedron, angles 86 to 94°]", "O1": "2 Hf at 2.10 Å and 1 Ce at 2.21 Å", "O2": "1 Mo at 2.06 Å and 2 Hf at 2.13 Å", "O3": "1 Mo at 2.04 Å, 1 Hf at 2.07 Å and 1 Ce at 2.26 Å"}, "shortest_distances_of_other_pairs_Å": {"Hf–Hf": 3.2, "Ce–Mo": 3.28, "Hf–Mo": 3.81, "Ce–Hf": 3.84}, "lowest_mixture_of_other_formulas": [{"formula": "HfO2", "space_group": "P2_1/c", "share_of_atoms": 0.5, "formation_energy_eV_per_atom": -3.9, "structure_is_from": "the Materials Project"}, {"formula": "CeO2", "space_group": "Fm-3m", "share_of_atoms": 0.25, "formation_energy_eV_per_atom": -3.768, "structure_is_from": "the Materials Project"}, {"formula": "MoO2", "space_group": "P4_2/mnm", "share_of_atoms": 0.25, "formation_energy_eV_per_atom": -2.052, "structure_is_from": "the Materials Project"}], "energy_above_that_mixture_meV_per_atom": 114}, "notes_on_the_results": {"notes": ["Through its 6 O, Ce shares edges with 2 Mo, and corners with 8 Hf. Through its 6 O, Hf shares edges with 2 Hf, and corners with 4 Ce and 4 Mo. Through its 6 O, Mo shares edges with 2 Ce, and corners with 8 Hf.", "Occupations of the f and d shells' natural orbitals, out of 1 for each spin, with U = 1 eV on Ce and 2.7 eV on Mo: Ce, majority 0.17, 0.12, 0.11, 0.03 × 3, 0.00 and minority 0.11 × 2, 0.07, 0.03 × 3, 0.00; Mo, majority 0.97, 0.94, 0.35 × 2, 0.26 and minority 0.32 × 2, 0.19, 0.15 × 2.", "The electrons with a U may settle in several states, and this is the lowest that a search found in this cell."]}, "run_times": {"relaxation_and_ground_state": ["The learned potential PET-MAD, first guess at the structure, which DFT may not use (12 atoms): 16 s on 4 vCPUs (AMD EPYC).", "r²SCAN+U single point, 12 runs: from 15 s (12 atoms, 32 k-points, light settings) to 91 s (12 atoms, 256 k-points, spin-polarised) on 4 vCPUs (Intel Xeon), summing to 9.6 min.", "r²SCAN+U single point (24 atoms, 128 k-points, spin-polarised): 90 s on 16 vCPUs (Intel Xeon).", "r²SCAN+U search for the lowest filling of the orbitals, 2 runs (spin-polarised, light settings): 37 s (24 atoms, 12 k-points) and 2.9 min (12 atoms, 3×3×3 k-mesh) on 4 vCPUs (Intel Xeon).", "r²SCAN+U relaxation (12 atoms, 108 k-points, spin-polarised, 8 steps): 65 s on 16 vCPUs (Intel Xeon).", "r²SCAN+U single point with band energies, 3 runs (24 atoms, spin-polarised): from 39 s (16 k-points, bands at 13 k-points) to 78 s (128 k-points, bands at 93 k-points) on 16 vCPUs (Intel Xeon), summing to 3.0 min.", "r²SCAN+U+SOC single point with band energies (24 atoms, 16 k-points, bands at 13 k-points): 3.6 min on 16 vCPUs (Intel Xeon).", "Together these used 3.3 vCPU-hours."]}}